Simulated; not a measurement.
{"series": "The residual resistivity of NiSi2 (fluorite) with O between the sites", "what_changes": "their number", "about": "These values are gathered from the members' own records, and the series may have further members that aren't given here. A pair of members is compared in the methods that have both. The methods disagree on it if two put it in opposite orders, each by more than any stated margin, and it's otherwise too close to tell if one is within that margin. Signs are counted likewise. A percentage is null where the mean size is within the margin. Agreement between methods doesn't show that they're right.", "quantities": [{"quantity": "the residual resistivity, in µΩ·cm", "methods_and_checks": ["The Kubo–Greenwood formula on plane-wave DFT in VASP, with our own extrapolation from an added scattering rate η to none, in three random supercells of about 200 sites, with their atoms at rest after relaxations by a learned potential and then PBEsol. That potential alone chose the place between the sites. The cells' scatter leaves a value unsure by several per cent or more, in all the methods alike, so close members' order is unsure. We didn't calculate whether a crystal would hold so much disorder. We compared about 680 of our results with about 3 defects for each 100 sites, in PBEsol, with the dilute limit by another method and program, which they needn't match exactly. In hosts with ample carriers, about 530 defects with no spin gave a median of 0.99 times that limit, with four fifths between 0.78 and 1.22 times, and all between 0.3 and 2.5. Another 70 weak scatterers, whose limit is under 5 µΩ·cm, gave 0.8 to 2.3 times, and 34 that were run with spin 0.2 to 1.9. In semimetals and other hosts with few carriers, 46 gave 0.1 to 3.3 times. That leaves out the cases that we call unresolved and ten whose guests lay in another place, and no larger amount was compared. The functionals share these errors, so their spread is no bound on them. This method narrowly passed its lab check on crystals. r²SCAN (or PBEsol, for three with moments) was off by a factor of 1.32 on average, where our limit for passing is 1.35, against the measured residual resistivities of 21 crystals with 2 to 26% of vacancies or solutes. It gave 0.6 to 1.3 times the measured value, but 3.5 times for one nitride whose perfect crystal is unstable. It put in the right order all ten pairs that differ only in amount, and whose measured values differ by over 20%. None had interstitials or exchanged atoms, and none was of NiAl, TiN, Ru, Mo, Rh or Ir."], "members": [{"member": "2.9 for each 100 of all its sites", "r²SCAN": 68.9, "PBEsol": 60.8, "LDA": 57.8}, {"member": "5.8 for each 100 of all its sites", "note": "A relaxation stopped early, with forces of up to 1.53 eV/Å and pressures of up to 0.6 GPa.", "r²SCAN": 138.0, "PBEsol": 121.0, "LDA": 117.0}, {"member": "12.1 for each 100 of all its sites", "note": "A relaxation stopped early, with forces of up to 0.14 eV/Å and pressures of up to 0.5 GPa.", "r²SCAN": 250.0, "PBEsol": 212.0, "LDA": 204.0}], "agreement": {"margin": 2.0, "all methods": {"on_each_member's_sign": {"agree": 3, "disagree": 0}, "on_each_pair's_order": {"agree": 3, "disagree": 0}}, "PBEsol against r²SCAN": {"on_each_member's_sign": {"agree": 3, "disagree": 0}, "on_each_pair's_order": {"agree": 3, "disagree": 0}, "mean_difference": -21.0, "mean_absolute_difference_as_percent_of_the_mean_size": 13.8, "mean_absolute_difference_in_changes_between_members_as_percent_of_their_mean_size": 16.5}, "LDA against r²SCAN": {"on_each_member's_sign": {"agree": 3, "disagree": 0}, "on_each_pair's_order": {"agree": 3, "disagree": 0}, "mean_difference": -26.0, "mean_absolute_difference_as_percent_of_the_mean_size": 17.1, "mean_absolute_difference_in_changes_between_members_as_percent_of_their_mean_size": 19.3}}}]}